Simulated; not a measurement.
{"formula": "Ca2Pt2Ga", "space_group": "C2/c", "property": "Raman spectrum", "method": {"name": "harmonic modes at Γ, from force constants by perturbation theory in r²SCAN", "program": "The DFT code, with our own scripts for the modes and their symmetries", "known_error": "In our tests on 8 metals, half of 23 measured Raman lines were met within 2.1%, but three were 13 to 15% off."}, "notes": ["The lines' areas aren't calculated.", "The k-points can move a metal's low modes far: in our tests a denser mesh raised one by half in one metal, and made a large imaginary one real in another.", "The values leave out spin–orbit coupling."], "caution": "Some of these results are doubtful; see the notes after them.", "values": {"lines_allowed_by_symmetry": 15, "strongest_line_cm-1": null, "strongest_line_percent_of_area": null, "strongest_line_efficiency_1e-9_per_cm_per_sr": null, "total_efficiency_1e-9_per_cm_per_sr": null, "lines": [{"frequency_cm-1": 85, "symmetry": "Bg", "kinetic_energy_and_motion": "Pt 71%, Ga 28%"}, {"frequency_cm-1": 88, "symmetry": "Ag", "kinetic_energy_and_motion": "Pt 79%, Ga 20%"}, {"frequency_cm-1": 99, "symmetry": "Bg", "kinetic_energy_and_motion": "Pt 86%"}, {"frequency_cm-1": 100, "symmetry": "Bg", "kinetic_energy_and_motion": "Pt 88%"}, {"frequency_cm-1": 101, "symmetry": "Ag", "kinetic_energy_and_motion": "Pt 97%"}, {"frequency_cm-1": 126, "symmetry": "Ag", "kinetic_energy_and_motion": "Pt 57%, Ga 37%"}, {"frequency_cm-1": 128, "symmetry": "Ag", "kinetic_energy_and_motion": "Ca 43%, Pt 37%, Ga 20%"}, {"frequency_cm-1": 142, "symmetry": "Bg", "kinetic_energy_and_motion": "Ga 41%, Ca 35%, Pt 24%"}, {"frequency_cm-1": 172, "symmetry": "Bg", "kinetic_energy_and_motion": "Ca 60%, Ga 34%"}, {"frequency_cm-1": 177, "symmetry": "Ag", "kinetic_energy_and_motion": "Ca 74%, Pt 19%"}, {"frequency_cm-1": 186, "symmetry": "Bg", "kinetic_energy_and_motion": "Ca 87%"}, {"frequency_cm-1": 186, "symmetry": "Ag", "kinetic_energy_and_motion": "Ca 86%"}, {"frequency_cm-1": 200, "symmetry": "Ag", "kinetic_energy_and_motion": "Ca 90%"}, {"frequency_cm-1": 204, "symmetry": "Bg", "kinetic_energy_and_motion": "Ca 90%"}, {"frequency_cm-1": 236, "symmetry": "Bg", "kinetic_energy_and_motion": "Ga 75%"}], "optical_modes_by_where_symmetry_allows_them": {"Raman": "7Ag + 8Bg", "infrared": "6Au + 6Bu"}}, "structure": {"cell": {"a": 9.816, "b": 5.656, "c": 7.786, "beta": 102.49}, "sites": [["Ca", "8f", 0.1499, 0.1365, 0.1496], ["Pt", "8f", 0.1303, 0.3658, 0.5031], ["Ga", "4e", 0, 0.6264, 0.25]], "relaxed_in": "r²SCAN", "starting_structure": "a calculated one from the Materials Project"}, "ground_state": {"method": "r²SCAN", "program": "dft", "energy_above_hull_meV_per_atom": 0, "magnetic_order": "none"}, "notes_on_the_results": {"notes": ["In r²SCAN the crystal has no gap, so any laser would be in resonance.", "A separate calculation of its harmonic spectrum, by frozen waves, found no imaginary mode at its own wavevectors."]}, "run_times": {"this_property": ["r²SCAN DFPT Γ-point phonons with their ground state (10 atoms, 400 k-points): 29 min on 16 vCPUs (Intel Xeon)."]}}